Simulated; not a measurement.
{"formula": "CrAu4Zn3", "space_group": "R-3m", "property": "magnetic moments under pressure", "method": {"name": "r²SCAN, from cells of slightly less and more volume with the shape and atoms relaxed, at 0 K", "program": "dft", "known_error": "In our tests of r²SCAN on three strongly magnetic metals, the net moment's fall with pressure was within 12% of the measured one in two of them, but three times too small in YFe₂, and in 29 crystals whose d ln m/d ln V was 1 or more, another meta-GGA found no magnetic order in half, and typically differed by a factor of two in the rest."}, "notes": ["The values leave out spin–orbit coupling.", "The remaining notes are on the crystal's structure and ground state.", "r²SCAN puts the magnetic metals Cr, Fe and Co too low in energy beside many of their compounds, so one that has been made can seem unstable, most of all where that element is among its competing phases.", "r²SCAN can give a metal moments that are too large, or that the real one lacks, and can choose the wrong order."], "caution": "The crystal's structure or ground state is in some doubt; see the notes after the results.", "values": {"log_moment_slope_with_log_volume": 0.36, "hydrostatic_bulk_modulus_GPa": 128}, "structure": {"cell": {"a": 4.47, "c": 22.045}, "sites": [["Cr", "3a", 0, 0, 0], ["Au", "6c", 0, 0, 0.1278], ["Au", "6c", 0, 0, 0.3792], ["Zn", "3b", 0, 0, 0.5], ["Zn", "6c", 0, 0, 0.2541]], "relaxed_in": "r²SCAN", "starting_structure": "a calculated one from the Alexandria database"}, "ground_state": {"method": "r²SCAN", "program": "dft", "energy_above_hull_meV_per_atom": 27, "magnetic_order": "antiferromagnetic"}, "notes_on_the_results": {"notes": ["With 2% less and more volume (steps of 0.02 in ln V), and the shape and atoms relaxed, in the same magnetic order, the pressure changes by +2.71 and −2.42 GPa, which is a bulk modulus of 128 GPa. Each 1% of volume changes a by 0.32% and c by 0.37%.", "The integral of the spin density's size, which is 0.56 μB per atom, changes by −0.73% when squeezed and by +0.71% when stretched, so d ln m/d ln V is 0.36.", "The remaining notes are on the crystal's structure and ground state.", "In its magnetic order, a distortion strains the crystal by up to 2.4%, which is averaged out in the structure that is given."]}, "run_times": {"this_property": ["r²SCAN relaxation in a fixed cell, 9 runs (16 atoms, 336 k-points, spin-polarised): from 19 s (1 step) to 78 s (3 steps) on 16 vCPUs, summing to 7.0 min."]}}